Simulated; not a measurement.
{"formula": "SbSCl9", "space_group": "C2/m", "property": "spin–orbit splittings at the band edges", "method": {"name": "r²SCAN with spin–orbit coupling", "program": "dft", "known_error": "In our tests on 11 semiconductors with no atom heavier than tellurium, r²SCAN's split-off energies were typically 5% under the measured ones (in Carrier and Wei, arXiv:cond-mat/0403409), while its gaps are usually too narrow, and its spin splittings have had only one test against measurement (Sakano et al., arXiv:1205.3005)."}, "notes": ["The bands, and so the gap, were made self-consistent with spin–orbit coupling, with no atom moved.", "The crystal has an inversion, which with time reversal keeps every level twofold, so no band's spins are split.", "The remaining notes are on the crystal's structure and ground state.", "In a crystal of molecules, the gap in r²SCAN+rVV10 was typically 35 to 45% narrower than by G₀W₀ in our tests."], "values": {"r²SCAN_gap_without_the_coupling_eV": 2.08, "r²SCAN_gap_with_the_coupling_eV": 2.07, "valence_top_at": "Γ", "conduction_bottom_at": "Γ", "valence_spin_splitting_meV": 0, "valence_spin_splitting_coefficient_α_eV_Å": 0, "conduction_spin_splitting_meV": 0, "conduction_spin_splitting_coefficient_α_eV_Å": 0}, "structure": {"cell": {"a": 12.341, "b": 7.74, "c": 13.788, "beta": 108.19}, "sites": [["Sb", "2a", 0, 0, 0], ["Sb", "2d", 0, 0.5, 0.5], ["S", "4i", 0.1513, 0, 0.7173], ["Cl", "4g", 0, 0.3042, 0], ["Cl", "4i", 0.0358, 0, 0.1821], ["Cl", "4i", 0.2031, 0, 0.0314], ["Cl", "4i", 0.2123, 0, 0.5989], ["Cl", "4i", 0.3005, 0, 0.409], ["Cl", "8j", 0.0318, 0.281, 0.3889], ["Cl", "8j", 0.2303, 0.1997, 0.8019]], "relaxed_in": "r²SCAN+rVV10", "starting_structure": "a calculated one from the Materials Project"}, "ground_state": {"method": "r²SCAN+rVV10", "program": "dft", "energy_above_hull_meV_per_atom": 0, "magnetic_order": "none"}, "notes_on_the_results": {"notes": ["Without the coupling, neither edge is a threefold level that lies clear of the other bands, so no split-off energy is given."]}, "run_times": {"this_property": ["r²SCAN single point (22 atoms, 18 k-points): 18 s on 4 vCPUs (Intel Xeon).", "r²SCAN single point (22 atoms, 75 k-points): 10 s on 16 vCPUs (AMD EPYC).", "r²SCAN single point with band energies, 2 runs (22 atoms, 18 k-points): 7 s (bands at 11 k-points) and 21 s (bands at 52 k-points) on 16 vCPUs.", "r²SCAN+SOC single point with band energies (22 atoms, 18 k-points, with a search for the band edges over many further k-points): 13 s on 16 vCPUs (AMD EPYC).", "Together these used 15 vCPU-minutes."]}}